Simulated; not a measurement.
{"subject": "Diffusion of one Al adatom on Pt(100)", "series": ["Adatoms on Pt(100), in which the adatom changes", "Al adatoms on metals' fcc (100) faces, in which the substrate's metal changes"], "substrate": "The cell has Pt₈₀ and one adatom, in 11.10 × 11.10 Å at 90°, and is 23.4 Å high. It was cut from the fcc crystal (a = 3.926 Å in r²SCAN+rVV10), with close-packed rows along x, and its lowest 32 atoms are held. The clean slab was relaxed in each semilocal method, also from one random shake, which found nothing lower by over 0.02 eV. No other reconstruction was tried, whatever the real face does.", "method": {"r²SCAN+rVV10": "Plane-wave PAW in the DFT code, with a cutoff of 570 eV (the middle of a smooth one), 3 × 3 k-points centred on Γ, Gaussian smearing of 0.15 eV extrapolated to zero, and a dipole correction. Sites and saddles were run without spin, unless a test of each found a lower magnetic state. Each site and saddle is converged to 0.03 eV/Å on DFT's own forces, and each saddle's DFT curvature along its path is negative or nearly zero, unless a doubt says otherwise. Forces had an SCF tolerance of 1e-6 eV an atom, which is looser than the default. Each energy had the default, and the program's search for lower electronic states.", "PBEsol": "Converged in the same way at its own lattice constant (-0.2%), with a cutoff of 420 eV. Its points began at r²SCAN+rVV10's, and it had no search of its own for other sites or paths.", "RPBE": "Converged in the same way at its own lattice constant (+1.7%), with a cutoff of 420 eV. Its points began at r²SCAN+rVV10's, and it had no search of its own for other sites or paths.", "search": "The learned potential PET-MAD-S v1.6.0, corrected to this case's 15 r²SCAN+rVV10 points, proposed the structures. From 5 unlike places it found 1 site and traced 1 path between sites, and 2 exchanges with one surface atom, of which DFT followed the lowest if it came within about 0.6 eV of the hops. Every energy here is DFT's, but which sites a saddle joins, and the stability of each point in other directions, rest on that corrected potential.", "left_out": "The energies have no zero-point or thermal part, and no spin–orbit coupling. The cell is neutral, and the surface has no defects but those named."}, "known_errors": ["Against 87 measured barriers on flat faces, mostly of metals, r²SCAN+rVV10's median error is 26% (0.08 eV), more often too high than too low, which misses our mark of 20%. Between cases that share an adatom or a substrate and differ by over 0.1 eV, it has the right order in 169 of 186 pairs, with a mean error of 47% of the mean difference. The measurements have errors too, and those of different laboratories sometimes differ severalfold. On the 67 that all three have, the median errors are 25% in r²SCAN+rVV10, 26% in PBEsol and 19% in RPBE.", "Against 26 measured adsorption energies of metal atoms, nearly all on metals, r²SCAN+rVV10's median error is 26% (0.53 eV; always guessing the measured median gives 15%), and it binds too strongly in 21. That misses our mark of 10%.", "A harder search from other starts, begun on another potential, was made for 24 random cases of this sort. It changed none of 31 barriers by over 0.03 eV, and 2 more had a value in only one of the searches. Rearranged structures are only met by chance, and it met one over 0.1 eV below the usual search's lowest in 1 of those cases. In one its lowest site was 1.6 eV (20%) higher.", "In 15 random cases on flat metals, two more layers with a finer k-mesh and more vacuum changed barriers by a mean of 0.01 eV (2% of their mean size) and at most 0.03 eV, and adsorption energies by a mean of 0.04 eV (1% or less of their mean size) and at most 0.14 eV. In 1 case the larger cell gave no barrier. In one more the two cells' lowest sites were unlike structures, 2.8 eV apart.", "In 11 random cases on flat metals, a wider cell changed barriers by a mean of 0.01 eV (3% of their mean size) and at most 0.07 eV, and adsorption energies by a mean of 0.04 eV (1% of their mean size) and at most 0.11 eV. In one more the two cells' lowest sites were unlike structures, 1.1 eV apart."], "meanings": "An adsorption energy is from the clean slab and the free atom, and is negative where the atom binds. A barrier for hopping is the highest saddle on the lowest route that was found from the adatom's lowest site to a copy of it, less that site's energy. A structure counts as rearranged, and not as a site, if an atom of the slab has left its place, or if the adatom lies over 2 Å below where it would touch the slab from above (by covalent radii). In an exchange the adatom takes a surface atom's place, and that atom becomes the adatom. Its barrier also counts from the lowest site.", "energies_eV": {"barrier for hopping, in the easiest direction": {"r²SCAN+rVV10": 1.394, "PBEsol": 1.343, "RPBE": 1.272}, "barrier for exchange with a surface atom": {"r²SCAN+rVV10": 0.562, "PBEsol": 0.637, "RPBE": 0.372}, "adsorption energy": {"r²SCAN+rVV10": -6.467, "PBEsol": -6.336, "RPBE": -5.477}}, "agreement_between_methods": ["The barrier for hopping spans 0.122 eV among these 3 methods, or 9% of their mean size.", "The adsorption energy spans 0.990 eV among these 3 methods, or 16% of their mean size.", "Of the easiest hop and exchange, exchange is lower in r²SCAN+rVV10, PBEsol and RPBE.", "They agree on the sign of each energy that more than one of them gives."], "rates_per_second": {"about": "At 25, 100, 250 and 400 °C, for crossing one copy of that saddle from the site that its barrier counts from, by transition-state theory with no tunnelling or recrossing. Every method takes r²SCAN+rVV10's prefactors, which treat the adatom alone, on a held slab, as a quantum harmonic oscillator. The prefactors haven't been checked against measurements, and an error of 0.1 eV in a barrier changes a rate 49-fold at 25 °C and 5.6-fold at 400 °C.", "hopping, in the easiest direction": {"prefactor": "9.5e12, 9.2e12, 9.0e12, 8.9e12 (from vibrations of 8.5, 9.0 and 9.0 THz at the site, and 8.2 and 9.7 THz across the saddle)", "r²SCAN+rVV10": "2.6e-11, 1.4e-6, 3.3e-1, 3.2e2", "PBEsol": "1.9e-10, 6.7e-6, 1.0e0, 7.8e2", "RPBE": "3.0e-9, 6.1e-5, 5.0e0, 2.7e3", "fastest_over_slowest": "1.2e2, 44, 15, 8.2"}, "exchange with a surface atom": {"prefactor": "9.5e12, 9.2e12, 9.0e12, 8.9e12 (assumed to be that for hopping in the easiest direction, so these rates may be tenfold off or more)", "r²SCAN+rVV10": "3.0e3, 2.4e5, 3.5e7, 5.5e8", "PBEsol": "1.6e2, 2.3e4, 6.5e6, 1.5e8", "RPBE": "4.9e6, 8.7e7, 2.3e9, 1.5e10", "fastest_over_slowest": "3.0e4, 3.8e3, 3.6e2, 96"}}, "routes_in_r²SCAN+rVV10": {"barrier for hopping, in the easiest direction": "Routes of this height span the whole plane. On the corrected potential one of them has 1 move, of 2.8 Å, and advances by (0.0, 2.8) Å.", "barrier for exchange with a surface atom": "On the corrected potential the Pt atom that is pushed out ends 3.6 Å from where the adatom was."}, "sites_and_saddles_in_r²SCAN+rVV10": {"lowest site": {"place": "a fourfold hollow", "nearest_neighbours_A": "4 Pt at 2.41", "height_over_the_clean_slab's_outermost_atom_A": 1.34, "most_displaced_atom_of_the_slab": "Pt, by 0.17 Å", "adatom's_Bader_charge_e": 1.87, "adatom's_Hirshfeld_moment_muB": 0.0, "change_in_the_work_function_eV": -0.33, "atoms_around_the_adatom_A": "Al 0.00 0.00 0.00; Pt -1.47 -1.47 -1.22; Pt -1.47 1.47 -1.22; Pt 1.47 1.47 -1.22; Pt 1.47 -1.47 -1.22; Pt 0.00 0.00 -3.16"}, "saddle of the hop": {"energy_over_the_lowest_site_eV": 1.394, "place": "a bridge", "nearest_neighbours_A": "2 Pt at 2.32", "height_over_the_clean_slab's_outermost_atom_A": 1.85, "most_displaced_atom_of_the_slab": "Pt, by 0.17 Å", "adatom's_Bader_charge_e": 1.42, "adatom's_Hirshfeld_moment_muB": 0.0, "change_in_the_work_function_eV": -0.49, "adatom's_rough_share_of_the_motion_along_the_path": 0.94, "atoms_around_the_adatom_A": "Al 0.00 0.00 0.00; Pt 1.53 0.00 -1.75; Pt -1.53 0.00 -1.75; Pt 1.39 2.78 -1.83; Pt -1.39 2.78 -1.83; Pt 1.39 -2.78 -1.83; Pt -1.39 -2.78 -1.83; Pt 0.00 1.37 -3.73; Pt 0.00 -1.37 -3.73"}, "saddle of the exchange": {"energy_over_the_lowest_site_eV": 0.562, "nearest_neighbours_A": "3 Pt at 2.38, 1 Pt at 2.58, 1 Pt at 2.70", "height_over_the_clean_slab's_outermost_atom_A": 0.89, "most_displaced_atom_of_the_slab": "Pt, by 1.34 Å, with its neighbours 1 Al at 2.38, 2 Pt at 2.53, 1 Pt at 2.91 Å", "adatom's_Bader_charge_e": 2.02, "adatom's_Hirshfeld_moment_muB": 0.0, "change_in_the_work_function_eV": -0.13, "adatom's_rough_share_of_the_motion_along_the_path": 0.33, "atoms_around_the_adatom_A": "Al 0.00 0.00 0.00; Pt -1.68 -1.68 0.06; Pt 1.92 -1.17 -0.80; Pt -1.17 1.92 -0.80; Pt 1.73 1.73 -0.79; Pt 0.32 0.32 -2.66; Pt -2.38 0.37 -2.70; Pt 0.37 -2.38 -2.71; Pt -3.93 -0.93 -0.85; Pt -0.93 -3.93 -0.85; Pt 0.36 3.11 -2.80; Pt 3.11 0.36 -2.80"}, "end of the exchange": {"nearest_neighbours_A": "1 Pt at 2.38, 1 Pt at 2.57, 2 Pt at 2.63, 2 Pt at 2.66", "height_over_the_clean_slab's_outermost_atom_A": 0.05, "most_displaced_atom_of_the_slab": "Pt, by 2.21 Å, with its neighbours 1 Al at 2.38, 2 Pt at 2.57, 1 Pt at 2.77 Å", "place": "in the place of the atom that it pushed out", "adatom's_Bader_charge_e": 2.13, "adatom's_Hirshfeld_moment_muB": 0.0, "change_in_the_work_function_eV": -0.22, "atoms_around_the_adatom_A": "Al 0.00 0.00 0.00; Pt -1.34 -1.34 1.44; Pt 1.20 1.20 -1.93; Pt -0.17 2.63 -0.03; Pt 2.63 -0.17 -0.03; Pt -1.54 1.15 -1.84; Pt 1.15 -1.54 -1.84; Pt -1.55 -1.55 -1.87; Pt -3.11 -0.15 0.02; Pt -0.15 -3.11 0.02; Pt 2.62 2.62 -0.04; Pt -0.19 -0.19 -3.89; Pt -2.97 2.62 -0.03; Pt 2.62 -2.97 -0.03"}}, "clean_surface": {"work_function_eV": {"r²SCAN+rVV10": 5.83, "PBEsol": 5.8, "RPBE": 5.51}, "top_layer's_d_band_centre_from_the_Fermi_level_eV": {"r²SCAN+rVV10": {"Pt": -2.22}}}, "free_atom": {"moment_muB": {"r²SCAN+rVV10": 1.0, "PBEsol": 1.0, "RPBE": 1.0}}, "run_times": ["r²SCAN+rVV10 relaxation of a bulk metal in the DFT code (1 atoms): 10 s on 8 vCPUs (AMD EPYC).", "r²SCAN+rVV10 relaxation of a clean slab (80 atoms): 942 s on 16 vCPUs (AMD EPYC).", "search for sites and paths on the learned potential PET-MAD-S v1.6.0 (81 atoms): 117 s on 8 vCPUs (Intel Xeon).", "r²SCAN+rVV10 single points that steer the search in the DFT code, 2 runs (81 atoms): 13 to 20 s each on one H100.", "search for sites and paths on the learned potential PET-MAD-S v1.6.0, corrected to the DFT points so far, 2 runs (81 atoms): 214 to 228 s each on 8 vCPUs (AMD EPYC, Intel Xeon).", "r²SCAN+rVV10 points that settle a minimum, and its search for lower states, in the DFT code, 2 runs (81 atoms): 59 to 67 s each on one H100.", "r²SCAN+rVV10 points that settle a saddle, and its search for lower states, in the DFT code, 2 runs (81 atoms): 63 to 79 s each on one H100.", "r²SCAN+rVV10 single point of a clean slab, with the search for lower states, in the DFT code (80 atoms): 872 s on 16 vCPUs (AMD EPYC).", "r²SCAN+rVV10 states of a free atom in the DFT code (1 atoms): 332 s on 8 vCPUs (AMD EPYC).", "r²SCAN+rVV10 single points for the adatom's vibrations in the DFT code, 2 runs (81 atoms): 29 s each on one H100.", "PBEsol relaxation of a bulk metal in the DFT code (1 atoms): 7 s on 8 vCPUs (AMD EPYC).", "PBEsol relaxation of a clean slab, 2 runs (80 atoms): 21 to 359 s each on 16 vCPUs (AMD EPYC).", "PBEsol single point of a clean slab, with the search for lower states, in the DFT code (80 atoms): 288 s on 16 vCPUs (AMD EPYC).", "PBEsol states of a free atom in the DFT code (1 atoms): 65 s on 8 vCPUs (AMD EPYC).", "PBEsol points that settle a minimum, and its search for lower states, in the DFT code (81 atoms): 35 s on one H100.", "PBEsol points that settle a saddle, and its search for lower states, in the DFT code, 2 runs (81 atoms): 31 to 40 s each on one H100.", "RPBE relaxation of a bulk metal in the DFT code (1 atoms): 8 s on 8 vCPUs (AMD EPYC).", "RPBE relaxation of a clean slab, 2 runs (80 atoms): 20 to 306 s each on 16 vCPUs (AMD EPYC).", "RPBE single point of a clean slab, with the search for lower states, in the DFT code (80 atoms): 298 s on 16 vCPUs (AMD EPYC).", "RPBE states of a free atom in the DFT code (1 atoms): 41 s on 8 vCPUs (AMD EPYC).", "RPBE points that settle a minimum, and its search for lower states, in the DFT code (81 atoms): 40 s on one H100.", "RPBE points that settle a saddle, and its search for lower states, in the DFT code, 2 runs (81 atoms): 32 to 44 s each on one H100."]}